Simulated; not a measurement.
{"material": "amorphous SiO₂/largely crystalline HfO₂ with an oxide layer of 75% Lu and 25% Sr", "family": "dipole layers between amorphous silica and largely crystalline hafnia", "design": {"dopant": "Lu", "codopant": "Sr", "share": 25}, "added_cations_1e14_per_cm2": {"Lu": 5.44, "Sr": 1.81}, "method": "Learned potentials made this structure. NEP89 quenched the two films, and PET-MAD relaxed them, and then, with every mass set to 25 u, melted the middle of the stack at 5000 K, held it at 3200 K for 4.5 ps, cooled it to 1400 K in 9 ps and then to 100 K, and relaxed it. r²SCAN at 500 eV (PAW, Γ point, dipole correction) then relaxed it for up to 12 steps, towards 0.12 eV/Å. Atoms tagged 0 stayed where the potentials put them, and those tagged 2 moved as one body. The undoped stacks' and crystalline oxides' values were calculated beforehand in the DFT code, with the same PAW files. A threshold shift is the vacuum step of a blank, which is the same stack with a layer of HfO₂, less this stack's.", "check_against_measurements": "This method missed its check: for six elements, differences between mean shifts were 0.32 V off, where 0.25 was allowed and predicting no change gives 0.44. That supports a large change's direction, and not its size. The other quantities are unchecked. No measured shift was compared for Lu. Measured with Sr alone, in other stacks: the most negative of five caps of unknown dose (Kirsch et al., Applied Physics Letters, 2008), whose shifts were 0.25 to 0.6 V in size (Sivasubramani et al., VLSI Symposium 2007).", "limits": "There is no silicon channel, gate metal or fixed charge, and the layer was put at the interface by hand. The potentials have no explicit long-range electrostatics. PET-MAD's energies favour large dipoles more than r²SCAN's do, so it probably exaggerates differences between layers. The slab's free faces can set its gap. The melt's height is fixed by an assumed volume for each oxide, which the added thickness mostly repeats.", "note": "This is one small glass. Its step scatters from glass to glass by 0.6 to 1.2 V, depending on the layer, so only the mean of many is a prediction. A state's shares are as the DFT code divides it among the atoms, and another division would give other shares.", "zero_of_the_shifts": "The blank only adds HfO₂ to HfO₂, which should shift nothing, yet its vacuum step lies 0.26 ± 0.05 V from that of the stack with no layer, for an unknown cause. So the zero of these shifts is unsure by about that much, and those from the blank were mostly more negative than the measured ones.", "threshold_shift_of_all_cells_V": {"mean": -0.418, "standard_error": 0.079, "cells": 126, "mean_from_the_stack_with_no_layer": -0.154}, "r2SCAN": {"vacuum_step_hafnia_less_silica_eV": -0.467, "slab_gap_eV": 4.217, "highest_filled_state_shares": {"O": 0.93, "Si": 0.0, "Hf": 0.06, "Sr": 0.0, "Lu": 0.01}, "lowest_empty_state_shares": {"O": 0.57, "Si": 0.06, "Hf": 0.29, "Sr": 0.02, "Lu": 0.07}, "threshold_shift_V": -1.46, "largest_force_left_eV_per_angstrom": 0.058, "dopants": {"Lu": {"effective_coordination_number": 5.49, "oxygen_bond_angstrom": 2.217, "share_of_its_oxygens_on_Si": 0.52, "share_of_its_oxygens_on_Hf": 0.68}, "Sr": {"effective_coordination_number": 6.16, "oxygen_bond_angstrom": 2.569, "share_of_its_oxygens_on_Si": 0.82, "share_of_its_oxygens_on_Hf": 0.45}}, "Si_O_Si_bridges": 39, "oxygens_on_one_Si": 18, "O_O_bonds": 0}, "structure_from_the_learned_potentials": {"cell_angstrom": [10.5, 10.5, 29.0], "elements": "O O O O Si O O Si Si Si O O Si O O O O Si Si O O O O O Si Si O Si O O O O O Si Si Si O Si Si Si Si O O O O O O Si O O O O O O O O O O Si Si Si O O Si O O Si O O O Si O O O O O Hf O O Hf O O O O Hf O O O O O O O Hf O Hf O Hf O O Hf O O Hf Hf Hf Hf O Hf Hf O O Hf O O Hf O O O O O O Hf Hf O Hf O O O O O Hf Hf Hf O O Hf O Hf O O Hf O O O O Sr O O O O Lu Lu Lu O O O O O Lu O Lu Sr Lu", "tags": "1011010000011000100100010110010101111111100011011001010111101110100100012111122221221221111122111222111211122112121221212111211212122222122112221111111111111111111", "positions_angstrom": [[4.974, 7.82, 10.054], [8.428, 9.501, 7.425], [1.331, 2.412, 9.555], [3.905, 7.019, 12.206], [6.46, 1.243, 5.948], [0.212, 7.115, 12.6], [7.334, 5.438, 5.665], [0.918, 10.482, 6.462], [5.293, 10.36, 8.193], [8.407, 6.592, 6.124], [3.147, 2.494, 6.031], [6.834, 5.881, 13.588], [7.734, 5.242, 12.397], [2.041, 4.934, 6.002], [6.105, 4.55, 7.915], [6.341, 0.931, 7.541], [5.324, 10.338, 9.815], [0.314, 2.493, 8.275], [7.405, 8.448, 8.12], [1.413, 10.324, 10.105], [0.814, 1.424, 7.185], [8.409, 8.034, 5.293], [5.873, 8.886, 7.732], [4.567, 5.257, 10.103], [0.693, 5.272, 6.869], [5.991, 8.988, 10.553], [2.003, 1.246, 12.133], [3.574, 0.929, 6.076], [9.287, 2.164, 8.668], [5.389, 2.874, 9.861], [3.861, 0.274, 7.552], [5.992, 9.185, 12.146], [2.281, 0.068, 5.564], [0.322, 9.512, 9.183], [8.39, 9.398, 15.398], [4.02, 6.675, 10.652], [5.488, 1.869, 12.424], [1.035, 6.645, 9.612], [8.979, 1.278, 10.01], [9.883, 6.021, 11.804], [1.203, 1.342, 10.792], [7.872, 6.982, 7.616], [10.147, 10.115, 5.514], [5.003, 0.852, 5.278], [0.262, 5.54, 10.515], [0.162, 8.011, 9.726], [0.218, 3.897, 7.534], [1.009, 2.532, 16.216], [10.087, 1.552, 11.206], [9.927, 5.966, 6.098], [1.153, 6.205, 8.097], [6.86, 3.936, 11.903], [7.592, 0.254, 5.288], [8.721, 0.317, 16.167], [3.555, 4.084, 8.042], [7.541, 1.59, 10.655], [9.251, 9.416, 14.034], [1.811, 1.301, 15.475], [4.694, 2.093, 16.802], [6.264, 4.364, 6.283], [6.274, 2.511, 11.192], [9.44, 10.289, 9.544], [2.509, 7.002, 10.128], [4.898, 4.13, 8.956], [8.3, 6.346, 11.329], [6.743, 2.852, 5.834], [3.355, 4.049, 6.416], [10.011, 2.642, 15.538], [0.94, 9.397, 7.666], [4.732, 4.597, 5.728], [8.635, 9.6, 5.815], [7.379, 8.639, 9.746], [4.718, 9.321, 21.906], [6.879, 1.889, 14.682], [1.863, 6.859, 15.456], [0.792, 0.612, 19.828], [8.061, 2.472, 16.164], [7.487, 0.574, 23.666], [2.19, 9.319, 21.7], [0.947, 2.321, 23.288], [7.487, 7.577, 23.678], [6.083, 0.77, 19.722], [7.487, 4.07, 23.672], [5.044, 4.075, 23.715], [2.065, 9.423, 19.48], [5.044, 7.569, 23.717], [4.723, 2.323, 21.901], [5.899, 8.54, 18.623], [6.164, 2.354, 17.518], [8.672, 4.068, 20.118], [3.413, 4.066, 20.083], [3.211, 5.733, 17.908], [6.192, 2.322, 23.295], [9.966, 9.32, 21.909], [3.064, 5.388, 15.749], [3.595, 2.28, 18.009], [7.294, 2.335, 19.606], [5.045, 0.573, 23.717], [7.438, 5.83, 21.717], [6.191, 9.321, 23.298], [4.909, 6.962, 16.054], [3.363, 7.654, 19.882], [9.848, 0.569, 18.404], [0.942, 5.822, 23.291], [2.086, 2.26, 19.503], [9.632, 7.806, 18.315], [0.528, 9.401, 17.953], [3.604, 7.571, 22.186], [6.187, 5.822, 23.298], [4.536, 0.828, 15.816], [0.988, 4.007, 19.439], [8.851, 7.573, 22.199], [8.649, 2.232, 18.079], [7.437, 9.323, 21.713], [7.56, 5.611, 19.624], [4.721, 5.823, 21.898], [10.3, 4.075, 23.719], [8.646, 0.665, 20.114], [2.24, 7.574, 23.664], [7.325, 4.337, 15.742], [9.967, 5.825, 21.905], [1.948, 5.646, 19.623], [7.071, 9.622, 19.72], [3.245, 0.459, 20.02], [3.607, 4.072, 22.183], [1.476, 9.458, 14.313], [8.456, 7.531, 20.051], [2.194, 2.324, 21.7], [4.214, 5.278, 14.138], [2.241, 4.068, 23.657], [4.391, 7.565, 17.99], [3.609, 0.572, 22.183], [8.855, 4.073, 22.198], [10.3, 0.573, 23.718], [9.97, 2.325, 21.905], [0.946, 9.319, 23.29], [0.757, 7.258, 19.362], [8.858, 0.572, 22.195], [2.24, 0.569, 23.654], [8.646, 6.058, 17.913], [2.854, 10.046, 15.648], [2.191, 5.828, 21.704], [10.298, 7.57, 23.722], [7.443, 2.327, 21.711], [4.542, 3.561, 16.046], [2.634, 9.215, 12.13], [6.011, 5.964, 18.197], [3.142, 9.147, 17.513], [4.092, 9.35, 14.196], [8.495, 9.467, 18.327], [5.782, 3.816, 14.208], [7.175, 6.344, 16.376], [4.744, 4.196, 18.444], [6.21, 4.016, 19.849], [9.003, 7.972, 16.141], [0.863, 1.949, 17.736], [1.744, 3.936, 16.028], [6.826, 9.064, 15.064], [0.231, 7.822, 14.549], [9.293, 4.792, 12.79], [5.813, 0.168, 13.885], [0.013, 0.956, 13.74], [5.14, 7.357, 13.868]]}, "structure_after_r2SCAN": {"cell_angstrom": [10.5, 10.5, 29.0], "elements": "O O O O Si O O Si Si Si O O Si O O O O Si Si O O O O O Si Si O Si O O O O O Si Si Si O Si Si Si Si O O O O O O Si O O O O O O O O O O Si Si Si O O Si O O Si O O O Si O O O O O Hf O O Hf O O O O Hf O O O O O O O Hf O Hf O Hf O O Hf O O Hf Hf Hf Hf O Hf Hf O O Hf O O Hf O O O O O O Hf Hf O Hf O O O O O Hf Hf Hf O O Hf O Hf O O Hf O O O O Sr O O O O Lu Lu Lu O O O O O Lu O Lu Sr Lu", "tags": "1011010000011000100100010110010101111111100011011001010111101110100100012111122221221221111122111222111211122112121221212111211212122222122112221111111111111111111", "positions_angstrom": [[4.967, 7.802, 10.022], [8.428, 9.501, 7.425], [1.333, 2.378, 9.554], [3.983, 6.929, 12.2], [6.46, 1.243, 5.948], [0.444, 6.928, 12.519], [7.334, 5.438, 5.665], [0.918, 10.482, 6.462], [5.293, 10.36, 8.193], [8.407, 6.592, 6.124], [3.147, 2.494, 6.031], [7.02, 5.726, 13.612], [7.879, 5.139, 12.374], [2.041, 4.934, 6.002], [6.105, 4.55, 7.915], [6.341, 0.931, 7.541], [5.326, 10.319, 9.81], [0.314, 2.493, 8.275], [7.405, 8.448, 8.12], [1.43, 10.278, 10.102], [0.814, 1.424, 7.185], [8.409, 8.034, 5.293], [5.873, 8.886, 7.732], [4.587, 5.236, 10.098], [0.693, 5.272, 6.869], [5.995, 8.957, 10.516], [2.04, 1.166, 12.121], [3.574, 0.929, 6.076], [9.287, 2.164, 8.668], [5.403, 2.858, 9.837], [3.861, 0.274, 7.552], [6.029, 9.122, 12.098], [2.281, 0.068, 5.564], [0.336, 9.478, 9.188], [8.528, 9.099, 15.204], [4.041, 6.644, 10.643], [5.56, 1.874, 12.415], [1.061, 6.621, 9.613], [9.006, 1.243, 9.997], [10.017, 5.89, 11.764], [1.226, 1.297, 10.79], [7.872, 6.982, 7.616], [10.147, 10.115, 5.514], [5.003, 0.852, 5.278], [0.325, 5.433, 10.431], [0.175, 7.976, 9.729], [0.218, 3.897, 7.534], [1.22, 2.282, 16.121], [10.106, 1.494, 11.2], [9.927, 5.966, 6.098], [1.153, 6.205, 8.097], [6.99, 3.88, 11.801], [7.592, 0.254, 5.288], [8.924, 0.008, 15.952], [3.555, 4.084, 8.042], [7.545, 1.514, 10.604], [9.384, 9.063, 13.838], [1.996, 1.046, 15.374], [4.908, 1.806, 16.687], [6.264, 4.364, 6.283], [6.319, 2.474, 11.14], [9.456, 10.259, 9.516], [2.532, 6.994, 10.132], [4.898, 4.13, 8.956], [8.436, 6.278, 11.339], [6.743, 2.852, 5.834], [3.355, 4.049, 6.416], [10.214, 2.389, 15.464], [0.94, 9.397, 7.666], [4.732, 4.597, 5.728], [8.635, 9.6, 5.815], [7.393, 8.611, 9.738], [5.054, 8.971, 21.774], [7.09, 1.622, 14.538], [2.054, 6.594, 15.419], [1.104, 0.26, 19.679], [8.252, 2.16, 16.05], [7.823, 0.224, 23.534], [2.525, 8.969, 21.568], [1.283, 1.971, 23.156], [7.822, 7.227, 23.546], [6.409, 0.407, 19.601], [7.822, 3.72, 23.54], [5.379, 3.725, 23.583], [2.379, 9.099, 19.351], [5.379, 7.219, 23.585], [5.058, 1.973, 21.769], [6.247, 8.226, 18.453], [6.392, 2.025, 17.369], [9.004, 3.724, 19.975], [3.725, 3.743, 19.958], [3.498, 5.423, 17.798], [6.528, 1.972, 23.163], [10.301, 8.97, 21.777], [3.279, 5.129, 15.67], [3.834, 1.974, 17.9], [7.593, 1.98, 19.495], [5.38, 0.224, 23.585], [7.774, 5.48, 21.585], [6.526, 8.971, 23.166], [5.138, 6.667, 15.975], [3.7, 7.308, 19.783], [10.157, 0.248, 18.268], [1.277, 5.472, 23.159], [2.368, 1.948, 19.394], [9.936, 7.478, 18.163], [0.84, 9.097, 17.733], [3.939, 7.221, 22.054], [6.522, 5.472, 23.166], [4.696, 0.549, 15.714], [1.288, 3.696, 19.361], [9.186, 7.223, 22.068], [8.894, 1.859, 17.939], [7.772, 8.973, 21.581], [7.902, 5.261, 19.484], [5.056, 5.473, 21.766], [10.635, 3.725, 23.587], [8.976, 0.318, 19.986], [2.576, 7.225, 23.532], [7.539, 4.03, 15.645], [10.302, 5.475, 21.773], [2.253, 5.328, 19.509], [7.414, 9.275, 19.586], [3.556, 0.121, 19.893], [3.942, 3.723, 22.051], [1.583, 9.212, 14.3], [8.798, 7.191, 19.905], [2.529, 1.974, 21.568], [4.398, 5.058, 14.036], [2.576, 3.718, 23.525], [4.697, 7.263, 17.916], [3.944, 0.222, 22.051], [9.19, 3.724, 22.066], [10.636, 0.223, 23.586], [10.305, 1.975, 21.773], [1.281, 8.969, 23.158], [1.084, 6.966, 19.207], [9.193, 0.223, 22.063], [2.576, 0.219, 23.522], [8.955, 5.74, 17.75], [2.982, 9.772, 15.626], [2.526, 5.478, 21.572], [10.633, 7.22, 23.59], [7.778, 1.977, 21.579], [4.753, 3.272, 15.934], [2.689, 9.095, 12.111], [6.305, 5.662, 18.11], [3.448, 8.839, 17.444], [4.184, 9.111, 14.161], [8.823, 9.143, 18.175], [5.948, 3.574, 14.103], [7.417, 6.037, 16.247], [5.05, 3.892, 18.326], [6.541, 3.673, 19.707], [9.129, 7.677, 15.973], [1.106, 1.692, 17.64], [1.958, 3.683, 15.943], [6.948, 8.839, 14.9], [0.401, 7.532, 14.5], [9.432, 4.664, 12.744], [5.9, -0.01, 13.834], [0.092, 0.662, 13.722], [5.281, 7.173, 13.85]]}, "run_times": ["melt and quench of 2 cells with the learned potential PET-MAD, 64 runs (163 atoms): 2,035 to 5,457 s each on 4 vCPUs (AMD EPYC, Intel Xeon).", "r²SCAN relaxation, 127 runs (163 atoms): 138 to 1,285 s each on 16 vCPUs (AMD EPYC, Intel Xeon).", "HSE06 single point, 4 runs (163 atoms): 678 to 1,212 s each on 16 vCPUs (Intel Xeon)."]}